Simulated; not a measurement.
{"formula": "Ti2Ni9Pt", "space_group": "P4/mmm", "property": "magnetic ordering temperature, exchange couplings and magnons", "method": {"name": "r²SCAN linear response, with a classical Monte Carlo", "program": "The DFT code and UppASD 6.0.2"}, "notes": ["The spins are turned slightly, with all the electrons free to relax, and the energy is mapped on E = −Σ J e·e over pairs of unit vectors, so a positive J favours parallel spins.", "The model leaves out anisotropy, which can hold a collinear order against a small gain.", "The Curie–Weiss temperature is much rougher than an ordering temperature, and can have the wrong sign where couplings compete.", "A coupling's neighbours are the number of such pairs that an atom of its first site has, on average.", "An element's sites are numbered as they come in the structure.", "The values leave out spin–orbit coupling."], "caution": "Some of these results are doubtful; see the notes after them.", "values": {"curie_temperature_K": null, "mean_field_temperature_K": null, "curie_weiss_temperature_K": 90, "model_keeps_the_order": false, "magnon_bandwidth_meV": null, "mean_spins_with_what_they_induce_μB": {"Ni1": 0.32, "Ni4": 0.3}, "chief_couplings": [{"pair": "Ni4–Ni4", "distance_Å": 2.53, "neighbours": 4, "J_meV": 3.39}, {"pair": "Ni4–Ni4", "distance_Å": 3.58, "neighbours": 2, "J_meV": 0.37}, {"pair": "Ni4–Ni4", "distance_Å": 3.58, "neighbours": 2, "J_meV": -0.1}, {"pair": "Ni4–Ni4", "distance_Å": 3.72, "neighbours": 1, "J_meV": 0.48}, {"pair": "Ni4–Ni4", "distance_Å": 4.5, "neighbours": 4, "J_meV": 0.7}, {"pair": "Ni4–Ni4", "distance_Å": 11.08, "neighbours": 8, "J_meV": 0.06}, {"pair": "Ni4–Ni4", "distance_Å": 11.08, "neighbours": 8, "J_meV": -0.01}, {"pair": "Ni1–Ni4", "distance_Å": 2.58, "neighbours": 8, "J_meV": 1.52}, {"pair": "Ni1–Ni4", "distance_Å": 4.41, "neighbours": 16, "J_meV": 0.51}, {"pair": "Ni1–Ni4", "distance_Å": 6.72, "neighbours": 16, "J_meV": 0.39}, {"pair": "Ni1–Ni1", "distance_Å": 3.58, "neighbours": 4, "J_meV": -0.47}, {"pair": "Ni1–Ni1", "distance_Å": 5.06, "neighbours": 4, "J_meV": -3.91}, {"pair": "Ni1–Ni1", "distance_Å": 10.13, "neighbours": 4, "J_meV": 1.05}]}, "structure": {"cell": {"a": 3.581, "c": 10.793}, "sites": [["Ti", "2g", 0, 0, 0.3334], ["Ni", "1c", 0.5, 0.5, 0], ["Ni", "2e", 0, 0.5, 0.5], ["Ni", "2h", 0.5, 0.5, 0.3362], ["Ni", "4i", 0, 0.5, 0.1723], ["Pt", "1a", 0, 0, 0]], "relaxed_in": "r²SCAN", "starting_structure": "a calculated one from the Alexandria database"}, "ground_state": {"method": "r²SCAN", "program": "dft", "energy_above_hull_meV_per_atom": 82, "magnetic_order": "ferromagnetic", "kind_of_order_is_decided_in_this_method": false}, "notes_on_the_results": {"notes": ["In this calculation it is a metal. The moment on Pt (0.15 μB) counts as induced, and not as a spin. Induced moments are by Hirshfeld's partitioning.", "All of one atom's couplings add up to: Ni1 +5.86, Ni4 +28.4 meV. The model fades them out between 12 and 24 Å, and each sum is of the faded ones, though the chief couplings are given whole.", "Cooled in UppASD, the model ends in a spiral or canted state, 0.55 meV per spin below this order. That gain is 4.4% of the cooled state's energy. In that state the Ni1–Ni4 pairs at 2.58 Å that are parallel in this order have a mean cosine of +0.58, and the Ni1–Ni1 pairs at 5.06 Å that are parallel in this order have a mean cosine of −0.26.", "In a classical Monte Carlo (UppASD) the cooled state orders at 76 K, against 100 K in mean field. Since that state isn't the collinear order that was calculated, neither of its temperatures is given as a value. Couplings from small turns may not hold so far from the calculated order, so they suggest only that turning some spins would lower it. Moments this small change their size as they turn, which the model leaves out, so the temperatures may be wrong by a factor of two or more.", "The response is on a k-mesh of 980 points, with a smearing of 0.1 eV.", "A metal's distant couplings converge slowly. In our test on 142 metals of up to 16 atoms, by the force theorem, a k-mesh 1.5 times as fine, with the couplings faded out by 36 Å, changed the mean-field temperature by a median 1%. It changed those stiffnesses and magnon speeds that we would give as values by a median 3%, and one in ten by over 14%, and it reversed the order's stability against small turns in 9 of the metals.", "The remaining notes are on the crystal's structure and ground state.", "The magnetic order is undecided, since the lowest states are too close to rank with confidence. DFT often gives a metal weak moments that the real one lacks, so this one's may not be real."]}, "run_times": {"this_property": ["r²SCAN single point (12 atoms, 128 k-points, spin-polarised, light settings): 19 s on 4 vCPUs (Intel Xeon).", "r²SCAN single point with exchange couplings (12 atoms, 980 k-points, spin-polarised): 11 min on 16 vCPUs (Intel Xeon).", "UppASD, classical Heisenberg Monte Carlo temperature scan with the model's ground state (5 spins and 5,234 couplings per cell, supercells of some thousands of spins): 13 min on 4 vCPUs (Intel Xeon).", "Together these used 3.8 vCPU-hours."]}}